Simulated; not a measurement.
{"formula": "BaZr2O5", "space_group": "C2/m", "property": "Seebeck coefficient against doping and temperature", "of": {"carriers": "holes"}, "method": {"name": "Boltzmann equation at a constant relaxation time, on r²SCAN's bands with spin–orbit coupling", "program": "The DFT code and BoltzTraP2 26.3.1", "known_error": "In our only tests with gaps over 1 eV in r²SCAN, on three oxides and TiCoSb, whose gaps reach 2.2 eV, it fell short of all 14 measured coefficients, typically by a third. Our checks add no k-points between the lines that a note describes, so a value can occasionally be off by several times what they show, above all where many bands cross near an edge, as in a supercell."}, "notes": ["Each mass is that of one parabolic band with as many holes and the same conductivity or Seebeck coefficient.", "While one sign of carrier conducts, the coefficient depends on how the relaxation time changes with energy, and not on its length. The second set of values has scattering in proportion to the density of states, which in doped crystals missed measurements by more, nearly always falling short, and sometimes had the wrong sign.", "Doping only moves the Fermi level in the static crystal's bands, which is crude at 10²¹ per cm³. Phonon drag and polarons are left out, and whether the crystal can be so doped or so heated isn't calculated.", "The remaining notes are on the crystal's structure and ground state.", "The gap in r²SCAN is typically 20 to 30% too narrow, by our tests."], "caution": "Some of these results are doubtful; see the notes after them.", "values": {"net_doping_per_cm3": [1e+18, 1e+19, 1e+20, 1e+21], "seebeck_coefficient_microvolt_per_K": {"300 K": [661, 462, 264, 74], "600 K": [726, 528, 330, 144], "900 K": [775, 576, 379, 190]}, "seebeck_coefficient_with_scattering_by_density_of_states_microvolt_per_K": {"300 K": [659, 461, 264, 99], "600 K": [736, 538, 340, 151], "900 K": [769, 571, 372, 173]}, "seebeck_coefficient_by_axis_microvolt_per_K": {"best conducting": {"300 K": [684, 485, 288, 97], "600 K": [754, 555, 357, 167], "900 K": [799, 600, 402, 208]}, "second": {"300 K": [632, 434, 233, 18], "600 K": [667, 468, 268, 57], "900 K": [692, 494, 295, 91]}, "third": {"300 K": [null, null, null, null], "600 K": [null, null, null, null], "900 K": [998, 799, 600, 395]}}, "conductivity_over_relaxation_time_1e18_per_ohm_m_s": {"300 K": [0.0058, 0.058, 0.57, 4.5], "600 K": [0.0049, 0.049, 0.49, 4.5], "900 K": [0.0047, 0.047, 0.47, 4.6]}, "conductivity_over_relaxation_time_by_axis_1e18_per_ohm_m_s": {"best conducting": {"300 K": [0.0096, 0.096, 0.96, 9.7], "600 K": [0.01, 0.1, 1.0, 11], "900 K": [0.011, 0.11, 1.1, 12]}, "second": {"300 K": [0.0078, 0.077, 0.74, 3.9], "600 K": [0.0047, 0.047, 0.45, 2.8], "900 K": [0.0032, 0.032, 0.31, 2.2]}, "third": {"300 K": [null, null, null, null], "600 K": [null, null, null, null], "900 K": [2.1e-05, 0.00021, 0.0022, 0.03]}}, "fermi_level_below_the_valence_band_top_eV": {"300 K": [-0.15, -0.09, -0.03, 0.07], "600 K": [-0.34, -0.22, -0.1, 0.06], "900 K": [-0.54, -0.36, -0.18, 0.03]}, "conductivity_mass_in_electron_masses": {"300 K": [4.9, 4.9, 5.0, 6.2], "600 K": [5.7, 5.7, 5.8, 6.3], "900 K": [5.9, 5.9, 6.0, 6.1]}, "seebeck_mass_in_electron_masses": {"300 K": [3.7, 3.6, 3.5, 2.6], "600 K": [3.0, 3.0, 3.0, 2.9], "900 K": [2.9, 2.9, 2.9, 2.9]}, "highest_power_factor_over_relaxation_time_1e10_W_per_m_K2_s": {"300 K": 4.7, "600 K": 9.3, "900 K": 17}, "doping_at_that_power_factor_per_cm3": {"300 K": 3e+20, "600 K": 1e+21, "900 K": 1e+21}, "seebeck_coefficient_at_that_power_factor_microvolt_per_K": {"300 K": 182, "600 K": 144, "900 K": 190}, "gap_of_these_bands_eV": 3.68}, "structure": {"cell": {"a": 18.38, "b": 4.127, "c": 9.874, "beta": 102.17}, "sites": [["Ba", "2a", 0, 0, 0], ["Ba", "4i", 0.1494, 0, 0.5028], ["Zr", "4i", 0.2924, 0, 0.1292], ["Zr", "4i", 0.3421, 0, 0.8159], ["Zr", "4i", 0.4624, 0, 0.2915], ["O", "2d", 0, 0.5, 0.5], ["O", "4i", 0.0379, 0, 0.7231], ["O", "4i", 0.1765, 0, 0.1629], ["O", "4i", 0.2377, 0, 0.8991], ["O", "4i", 0.2983, 0, 0.6196], ["O", "4i", 0.35, 0, 0.3198], ["O", "4i", 0.3873, 0, 0.0617], ["O", "4i", 0.4497, 0, 0.8111]], "relaxed_in": "r²SCAN", "starting_structure": "a guess, made by putting other elements into another crystal's structure, and relaxing or resizing it with learned potentials"}, "ground_state": {"method": "r²SCAN", "program": "dft", "energy_above_hull_meV_per_atom": 88, "magnetic_order": "none"}, "notes_on_the_results": {"notes": ["The bands have a gap of 3.68 eV, against a gap of 3.68 eV without spin–orbit coupling.", "Within 0.3 eV of their top, the valence bands have maxima at the zone-boundary point k = (0.5, 0.5, −0.5) (one valley), at the zone-boundary point k = (1, 0, 0) (one valley, 0.24 eV lower) and at Γ (one valley, 0.28 eV lower). Here k is in the reciprocal axes of the conventional cell. Valleys with a barrier of under 15 meV between them count as one. Where two bands cross, the interpolation can make the crossing look like a valley.", "The sums count the calculated bands' states within 1.2 eV of the band edges, with BoltzTraP2's limit on the Fermi function's argument (fd._FD_XMAX) set to 60. For the second set, our script finds the mean squared velocity at each energy in bins of 0.005 meV, on up to eight randomly shifted k-meshes.", "BoltzTraP2 interpolated the bands from 253 k-points that symmetry leaves distinct, and misses further points near the edges by about 1 meV. The crystal's lattice planes lie up to 9.7 Å apart, so each k-point near a band edge was put on a line of 12 across the zone, at right angles to those planes. As a check, the sums were repeated with lines of half as many, and with a Fourier series that is smoother from one line to the next, each time with other random shifts. That changes the given tables of Seebeck coefficients and conductivities by 5% or less, with a coefficient's size taken as at least 86 μV/K and at most 500. Any that it changes by over 5%, or doesn't give, is null, as is an axis's coefficient wherever its conductivity is. So is any mass or power factor that rests on one, or itself changes by over 10%, or whose best doping isn't settled.", "The values without an axis are for grains of all orientations side by side. In so low a symmetry the axes are the conductivity's principal ones, which are found anew at each doping and temperature. It can conduct under 5% as well along the third as it does at best, so the coefficient there is of little use.", "The highest power factor is sought among the dopings of 10¹⁷ to 10²¹ per cm³ that give the coefficient the carriers' own sign, and leave the Fermi level within 0.5 eV of the gap. At 600 and 900 K it is still rising at one of those limits."]}, "run_times": {"this_property": ["r²SCAN+SOC single point with band energies, 2 runs (24 atoms, 24 k-points): 42 s (bands at 36 k-points) and 42 s (bands at 101 k-points) on 16 vCPUs.", "r²SCAN+SOC single point with band energies (24 atoms, 24 k-points, bands at 162 k-points): 4.8 min on 16 vCPUs (Intel Xeon).", "BoltzTraP2, band interpolation and Boltzmann transport, 3 runs (24 atoms, 19 bands): from 14 s (130 irreducible k-points) to 18 s (253 irreducible k-points) on 4 vCPUs (AMD EPYC), summing to 47 s.", "BoltzTraP2, band interpolation and search for valleys (24 atoms, 19 bands, 97 irreducible k-points): 3 s on 4 vCPUs (AMD EPYC).", "Together these used 1.7 vCPU-hours."]}}